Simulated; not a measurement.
{"formula": "Ba2LaNbO6", "space_group": "I4/m", "property": "band gap under pressure", "method": {"name": "r²SCAN, from cells of slightly less and more volume with the shape and atoms relaxed, at 0 K", "program": "dft", "known_error": "In our tests of r²SCAN on nine mostly stiff crystals without moments, the gap's dE/d ln V was on average 1.0 eV from the measured one and its dE/dP 7 meV per GPa, though a soft crystal's error per GPa can be many times that."}, "notes": ["The remaining notes are on the crystal's structure and ground state.", "In a wide-gap oxide of Ti, V, Nb, Ta, Mo or W, the gap in r²SCAN is typically 0 to 15% below the measured edge of absorption, by our tests."], "caution": "Some of these results are doubtful; see the notes after them.", "values": {"gap_slope_with_pressure_meV_per_GPa": 12.5, "gap_slope_with_log_volume_eV": -1.58, "least_direct_gap_slope_with_log_volume_eV": -3.11, "hydrostatic_bulk_modulus_GPa": 126}, "structure": {"cell": {"a": 6.075, "c": 8.765}, "sites": [["Ba", "4d", 0, 0.5, 0.25], ["La", "2a", 0, 0, 0], ["Nb", "2b", 0, 0, 0.5], ["O", "4e", 0, 0, 0.271], ["O", "8h", 0.2201, 0.326, 0]], "relaxed_in": "r²SCAN", "starting_structure": "a guess, made by putting other elements into another crystal's structure, and relaxing or resizing it with learned potentials"}, "ground_state": {"method": "r²SCAN", "program": "dft", "energy_above_hull_meV_per_atom": 0, "band_gap_eV": 3.58, "magnetic_order": "none"}, "notes_on_the_results": {"notes": ["With 2% less and more volume (steps of 0.02 in ln V), and the shape and atoms relaxed, the pressure changes by +2.63 and −2.42 GPa, which is a bulk modulus of 126 GPa. Each 1% of volume changes a by 0.38% and c by 0.23%.", "The r²SCAN gap changes by +31 meV when squeezed and by −33 meV when stretched, so dE/d ln V is −1.58 eV and dE/dP is 12.5 meV per GPa.", "The least direct gap changes by +59 meV when squeezed and by −65 meV when stretched, so its dE/d ln V is −3.11 eV and its dE/dP is 24.6 meV per GPa.", "Its elastic constants didn't settle whether the structure is mechanically stable, and these results are for it with its symmetry kept."]}, "run_times": {"this_property": ["r²SCAN relaxation in a fixed cell, 5 runs (10 atoms, 6×6×6 k-mesh): from 7 s (1 step) to 12 s (4 steps) on 16 vCPUs (AMD EPYC), summing to 47 s.", "r²SCAN single point with band energies, 3 runs (10 atoms, 4×4×4 k-mesh, bands at 46 k-points): 11 to 12 s each on 4 vCPUs (AMD EPYC), summing to 34 s.", "Together these used 15 vCPU-minutes."]}}